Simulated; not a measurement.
{"formula": "Na2LiPSe4", "space_group": "I-4", "property": "refractive index and optical absorption", "method": {"name": "r²SCAN+rVV10 by independent particles, moved to HSE06's gap, without excitons, local fields, phonons or spin–orbit coupling", "program": "dft", "known_error": "In our tests on 54 crystals with direct gaps over 1.2 eV, it missed the refractive index measured below the gap by 3% on average, while Abbe numbers were about a quarter too high, and absorption near the edge was often only half the measured."}, "notes": ["The onsets share the error of HSE06's gap. In our tests on 150 semiconductors to which it gave 1 to 4 eV, HSE06 missed the measured gap by 0.3 eV on average, and was up to about 1 eV too narrow in ionic ones.", "Coordinates of k are in the reciprocal axes of the conventional cell.", "The remaining notes are on the crystal's structure and ground state.", "The gap in r²SCAN+rVV10 is typically 20 to 30% too narrow, by our tests."], "caution": "Some of these results are doubtful; see the notes after them.", "values": {"refractive_index_at_long_wavelengths": 2.23, "electronic_permittivity": 4.96, "refractive_index_at_589_nm": 2.35, "refractive_index_at_589_nm_by_polarisation": {"across c": 2.38, "along c": 2.29}, "birefringence_at_long_wavelengths": 0.071, "birefringence_at_589_nm": 0.089, "abbe_number": null, "onset_of_direct_absorption_at_1_per_μm_eV": 2.87, "onset_above_band_gap_eV": 0.57, "onset_of_direct_absorption_at_10_per_μm_eV": 4.01, "direct_absorption_at_589_nm_per_μm": 0, "efficiency_of_an_ideal_solar_cell_0.5_μm_thick_by_direct_absorption_percent": 6.7}, "structure": {"cell": {"a": 7.107, "c": 7.682}, "sites": [["Na", "2a", 0, 0, 0], ["Na", "2c", 0, 0.5, 0.25], ["Li", "2b", 0, 0, 0.5], ["P", "2d", 0, 0.5, 0.75], ["Se", "8g", 0.1641, 0.3001, 0.5895]], "relaxed_in": "r²SCAN+rVV10", "starting_structure": "a calculated one from the Alexandria database"}, "ground_state": {"method": "r²SCAN+rVV10", "program": "dft", "energy_above_hull_meV_per_atom": 21, "magnetic_order": "none"}, "notes_on_the_results": {"notes": ["Every transition is moved up by 0.59 eV, which makes the least direct gap 2.30 eV, as in HSE06. That is also its band gap.", "The transition across r²SCAN+rVV10's least direct gap, at the zone-boundary point k = (0, 0, 1), is weak: its Kane energy 2|p|²/m is 0.02 eV, as a mean over polarisations (0.03 across c and 0.00 along c). That is summed over the 2 transitions within about 0.03 eV of the lowest. The first transition at that point whose mean Kane energy is 1 eV or more lies 2.19 eV higher.", "Direct absorption that is under 1 per μm, but can still matter in a thick piece, begins at the least direct gap of 2.30 eV.", "Some polarisation reaches 1 per μm at 2.83 eV, and at 2.99 eV all of them do, a spread of 0.16 eV. By axis, it is first reached at 2.83 eV across c and 2.99 eV along c.", "Up to 9 eV, the mean ε₂, smoothed by 0.1 eV, has peaks of 8.3 at 4.6 eV, 6.8 at 5.8 eV and 6.8 at 7.4 eV.", "The mean index rises by 0.1179 from 656 to 486 nm, for an Abbe number of 11.5, which doesn't count, since the crystal absorbs at or near those wavelengths.", "Sunlight (AM1.5G) offers 8.9 mA/cm² above the band gap of 2.30 eV, of which a film 500 nm thick on a mirror, with no reflection at its front, absorbs 3.7. With only the radiative loss of a perfect absorber with that gap, a film's efficiency would be 6.7%.", "Spin–orbit coupling, which is left out, narrows the band gap by 0.06 eV, and may move the onsets by as much."]}, "run_times": {"this_property": ["HSE06 single point (8 atoms, 4×4×4 k-mesh): 8 s on 16 vCPUs (AMD EPYC).", "r²SCAN+rVV10 single point with independent-particle optics (8 atoms, 96 k-points, 48-point k-mesh for the optics, 82 bands, k·p interpolation between the k-points): 19 s on 4 vCPUs (AMD EPYC).", "r²SCAN+rVV10 single point with independent-particle optics (8 atoms, 96 k-points, 1 k-point for the optics, 15 empty bands): 12 s on 4 vCPUs (AMD EPYC).", "Together these used 4.2 vCPU-minutes."]}}